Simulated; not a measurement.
{"formula": "Na3BaSr2As2P", "space_group": "Amm2", "property": "band gap", "method": {"name": "HSE06, without phonons or spin–orbit coupling, but for the values that name the coupling", "program": "dft", "known_error": "In our tests on 150 semiconductors to which it gave 1 to 4 eV, HSE06 missed the measured gap by 0.3 eV on average, and was up to about 1 eV too narrow in ionic ones."}, "structure": {"cell": {"a": 4.604, "b": 13.689, "c": 7.775}, "sites": [["Na", "2a", 0, 0, 0], ["Na", "4d", 0, 0.1199, 0.3557], ["Ba", "2b", 0.5, 0, 0.6521], ["Sr", "4e", 0.5, 0.2046, 0.0351], ["As", "4d", 0, 0.1716, 0.7412], ["P", "2b", 0.5, 0, 0.2296]], "relaxed_in": "r²SCAN+rVV10", "starting_structure": "a calculated one from the Open Quantum Materials Database"}, "values": {"band_gap_eV": 1.76, "gap_type": "direct", "valence_top_at": "Γ", "conduction_bottom_at": "Γ", "least_direct_gap_eV": 1.76, "band_gap_with_spin_orbit_eV": 1.74}, "ground_state": {"method": "r²SCAN+rVV10", "program": "dft", "energy_above_hull_meV_per_atom": 7, "band_gap_eV": 1.57, "magnetic_order": "none"}, "notes_on_the_results": {"notes": ["The gap with spin–orbit coupling is HSE06's, less the 0.02 eV that the coupling takes from the gap in r²SCAN on this structure."]}, "run_times": {"this_property": ["HSE06 single point with band energies (9 atoms, 45 k-points, bands at 7 k-points): 23 s on 16 vCPUs (Intel Xeon).", "r²SCAN single point, 2 runs (9 atoms): 14 s (45 k-points) and 28 s (150 k-points) on 4 vCPUs (Intel Xeon).", "r²SCAN single point with band energies, 2 runs (9 atoms, 45 k-points): 14 s (bands at 4 k-points) and 36 s (bands at 63 k-points) on 4 vCPUs (Intel Xeon).", "r²SCAN+SOC single point with band energies (9 atoms, 45 k-points, with a search for the band edges over many further k-points): 54 s on 16 vCPUs (Intel Xeon).", "Together these used 27 vCPU-minutes.", "Of these, the runs added for a study of the band edges with spin–orbit coupling (methods run: r²SCAN, r²SCAN+SOC) used 21 vCPU-minutes.", "A calculation may also rest on runs that weren't added for it."]}}